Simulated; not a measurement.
{"material": "amorphous SiO₂/largely crystalline HfO₂ with an oxide layer of 50% Mg and 50% Tm, at 3.6×10¹⁴ cations/cm²", "family": "thinner and thicker dipole layers between amorphous silica and largely crystalline hafnia", "design": {"dopant": "Mg", "codopant": "Tm", "share": 50, "cations": 4}, "added_cations_1e14_per_cm2": {"Mg": 1.81, "Tm": 1.81}, "method": "Learned potentials made this structure. NEP89 quenched the two films, and PET-MAD relaxed them, and then, with every mass set to 25 u, melted the middle of the stack at 5000 K, held it at 3200 K for 4.5 ps, cooled it to 1400 K in 9 ps and then to 100 K, and relaxed it. r²SCAN in our DFT code at 500 eV (PAW, Γ point, dipole correction) then relaxed it for up to 12 steps, towards 0.12 eV/Å. Atoms tagged 0 stayed where the potentials put them, and those tagged 2 moved as one body. The undoped stacks' and crystalline oxides' values were calculated beforehand in our DFT code, with the same PAW files. A threshold shift is the vacuum step of a blank, which is the same stack with a layer of HfO₂, less this stack's. The learned potential is poor for open 4f shells, so it melted Lu in place of Tm, and only the DFT relaxation tells the two apart. There Tm is trivalent, with its 4f electrons held in the core, so their levels are left out of the gap. The blank's layer has as many cations as this one. What HSE06 adds to the blank is taken from a blank with eight. No cell was tested for whether bonds still join the silica to the hafnia.", "check_against_measurements": "At this dose the method failed its check. With La, Al and Y, mean shifts from the blank were 0.165 V off, where predicting no shift gives 0.166, though the three came out in the measured order. From the stack with no layer, which wasn't the check's zero, they were 0.05 V off. The measured values were interpolated or scaled from other doses, and the other elements and quantities are unchecked at this one. Measured with Mg alone, in other stacks: −0.2 V (Ritzenthaler et al., ICICDT 2015) and −0.5 V (Sato et al., VLSI Symposium 2008), both at unknown doses. No measured shift was compared for Tm.", "limits": "There is no silicon channel, gate metal or fixed charge, and the layer was put at the interface by hand. The potentials have no explicit long-range electrostatics. PET-MAD's energies favour large dipoles more than r²SCAN's do, so it probably exaggerates differences between layers. The slab's free faces can set its gap. The melt's height is fixed by an assumed volume for each oxide, which the added thickness mostly repeats.", "note": "This is one small glass. Its step scatters from glass to glass by 0.6 to 1.2 V, depending on the layer, so only the mean of many is a prediction. A state's shares are as our DFT code divides it among the atoms, and another division would give other shares.", "caution": "Some of these results are doubtful; see the notes after them.", "zero_of_the_shifts": "The blank only adds HfO₂ to HfO₂, which should shift nothing, yet its vacuum step lies 0.21 ± 0.05 V from that of the stack with no layer, for an unknown cause. So the zero of these shifts is unsure by about that much, and those from the blank were mostly more negative than the measured ones.", "threshold_shift_of_all_cells_V": {"mean": -0.26, "standard_error": 0.084, "cells": 127, "mean_from_the_stack_with_no_layer": -0.047}, "r2SCAN": {"vacuum_step_hafnia_less_silica_eV": -1.121, "slab_gap_eV": 4.512, "highest_filled_state_shares": {"O": 0.94, "Si": 0.01, "Hf": 0.05, "Mg": 0.0, "Tm": 0.0}, "lowest_empty_state_shares": {"O": 0.39, "Si": 0.0, "Hf": 0.6, "Mg": 0.0, "Tm": 0.0}, "threshold_shift_V": 0.36, "largest_force_left_eV_per_angstrom": 0.095, "dopants": {"Mg": {"effective_coordination_number": 4.0, "oxygen_bond_angstrom": 2.003, "share_of_its_oxygens_on_Si": 0.38, "share_of_its_oxygens_on_Hf": 0.88}, "Tm": {"effective_coordination_number": 4.5, "oxygen_bond_angstrom": 2.182, "share_of_its_oxygens_on_Si": 0.6, "share_of_its_oxygens_on_Hf": 0.5}}, "Si_O_Si_bridges": 43, "oxygens_on_one_Si": 10, "O_O_bonds": 0}, "structure_from_the_learned_potentials": {"cell_angstrom": [10.5, 10.5, 28.0], "elements": "O Si O O O Si Si Si Si O O Si O O Si O O Si O O O Si O O O O O Si Si Si O O O O O Si O Si O Si O O O Si Si O O O Si Si O O Si O Si O O O O O O Si O O Si O O O O O O Si Hf O O Hf O Hf O Hf O O Hf O Hf O O O O O Hf Hf Hf O O Hf O O O Hf O Hf O Hf O O O O Hf Hf Hf Hf O Hf O O O Hf O O O O O Hf O Hf O O O O Hf O O O O Hf O O O O O Hf O O Mg O Tm O Tm O Mg O O", "tags": "000101101000011110101101111000110100010111000001100111101000011001010111222211211122221111112221221122221111221112222112212122111112211121222211111111111", "positions_angstrom": [[9.705, 2.914, 5.504], [5.353, 4.503, 6.914], [2.316, 9.972, 6.028], [6.385, 3.361, 10.511], [0.91, 6.389, 7.844], [8.608, 4.898, 13.293], [7.676, 1.936, 15.902], [0.956, 6.766, 6.245], [2.032, 7.593, 11.723], [6.154, 0.969, 8.11], [7.594, 1.298, 5.942], [10.492, 2.656, 8.654], [0.578, 3.699, 7.558], [9.233, 7.541, 10.589], [4.948, 3.523, 9.817], [1.759, 7.454, 10.141], [2.233, 10.107, 10.287], [9.18, 1.547, 6.28], [7.033, 8.831, 10.138], [6.654, 5.392, 6.535], [2.005, 3.471, 12.055], [3.379, 10.183, 11.398], [1.204, 1.643, 9.032], [5.621, 9.58, 13.318], [9.528, 6.184, 12.874], [4.846, 10.344, 10.593], [9.728, 6.558, 15.439], [7.882, 5.614, 7.54], [3.874, 9.891, 6.565], [2.011, 6.292, 9.03], [7.327, 5.621, 14.157], [7.01, 6.176, 10.531], [5.508, 2.968, 6.397], [2.503, 6.094, 12.16], [10.183, 0.298, 5.931], [0.75, 9.684, 6.494], [4.953, 0.424, 5.862], [7.76, 7.465, 9.815], [9.308, 1.839, 7.879], [2.64, 4.713, 11.305], [10.148, 0.14, 10.374], [3.05, 0.984, 12.316], [0.666, 5.363, 5.422], [6.073, 1.426, 6.544], [3.725, 6.947, 6.727], [9.153, 5.271, 6.696], [5.13, 4.514, 8.535], [1.946, 4.895, 9.822], [1.854, 2.036, 12.778], [10.303, 4.247, 6.237], [4.221, 5.457, 6.27], [9.831, 2.816, 10.165], [0.966, 0.098, 9.437], [2.739, 9.125, 18.87], [7.43, 4.593, 10.421], [3.804, 10.355, 8.129], [0.32, 1.604, 12.427], [2.442, 7.147, 5.791], [4.506, 8.368, 6.49], [0.769, 9.697, 8.127], [0.193, 8.203, 6.028], [9.613, 7.614, 12.163], [8.544, 8.53, 13.056], [7.91, 7.113, 8.191], [4.909, 0.551, 9.079], [4.201, 6.594, 14.53], [7.689, 4.542, 8.762], [4.339, 2.067, 9.476], [3.37, 6.848, 8.324], [6.366, 2.03, 14.992], [8.241, 4.312, 11.81], [9.681, 1.495, 11.21], [0.928, 6.54, 22.14], [0.919, 2.537, 20.572], [0.927, 5.063, 20.756], [4.425, 1.286, 22.152], [9.628, 3.842, 18.88], [0.715, 2.559, 18.373], [2.677, 5.389, 22.572], [9.631, 5.176, 16.792], [4.186, 4.079, 15.949], [4.752, 6.063, 17.393], [6.175, 3.949, 21.046], [6.177, 0.137, 22.578], [0.924, 1.282, 22.152], [7.923, 10.316, 20.758], [9.6, 1.299, 18.602], [2.646, 3.609, 18.712], [7.59, 6.256, 16.924], [3.203, 8.71, 12.171], [5.614, 5.742, 15.545], [2.893, 5.067, 17.303], [7.926, 6.538, 22.142], [4.422, 7.786, 20.564], [0.925, 10.318, 20.75], [8.173, 7.569, 14.956], [2.674, 2.579, 22.526], [7.921, 2.539, 20.566], [8.245, 1.165, 11.788], [9.806, 10.356, 17.19], [6.178, 7.829, 22.52], [7.925, 1.287, 22.15], [4.426, 10.314, 20.763], [2.675, 3.947, 21.05], [8.134, 3.434, 16.598], [4.01, 8.592, 16.684], [0.902, 9.0, 16.904], [2.001, 2.235, 14.363], [6.175, 9.2, 21.048], [9.674, 9.203, 21.036], [2.72, 10.172, 16.948], [4.52, 8.613, 14.586], [9.136, 1.188, 15.565], [4.426, 6.533, 22.147], [2.669, 7.832, 22.517], [9.668, 2.583, 22.528], [7.921, 7.788, 20.557], [0.958, 7.55, 18.356], [9.642, 9.044, 18.869], [9.676, 5.394, 22.57], [4.425, 5.062, 20.757], [1.109, 0.992, 17.137], [9.676, 7.834, 22.507], [4.365, 7.754, 18.449], [4.422, 2.535, 20.567], [2.674, 9.2, 21.042], [2.722, 6.515, 18.793], [3.398, 10.341, 15.049], [9.69, 6.51, 18.411], [6.213, 8.553, 18.842], [8.024, 7.756, 18.266], [9.677, 0.139, 22.568], [6.176, 5.387, 22.57], [8.477, 8.866, 16.553], [6.207, 7.778, 15.39], [7.907, 2.641, 18.511], [2.671, 0.137, 22.571], [6.16, 3.511, 18.933], [7.925, 5.066, 20.755], [0.928, 7.788, 20.554], [6.172, 2.58, 22.521], [9.674, 3.951, 21.051], [7.29, 1.156, 17.323], [1.194, 6.017, 16.944], [0.081, 2.551, 14.973], [0.535, 3.585, 16.669], [7.102, 9.921, 11.92], [3.894, 1.306, 17.261], [4.209, 1.954, 15.252], [9.403, 3.909, 14.246], [4.481, 2.556, 18.606], [0.651, 8.114, 12.383], [4.157, 4.353, 10.959]]}, "structure_after_r2SCAN": {"cell_angstrom": [10.5, 10.5, 28.0], "elements": "O Si O O O Si Si Si Si O O Si O O Si O O Si O O O Si O O O O O Si Si Si O O O O O Si O Si O Si O O O Si Si O O O Si Si O O Si O Si O O O O O O Si O O Si O O O O O O Si Hf O O Hf O Hf O Hf O O Hf O Hf O O O O O Hf Hf Hf O O Hf O O O Hf O Hf O Hf O O O O Hf Hf Hf Hf O Hf O O O Hf O O O O O Hf O Hf O O O O Hf O O O O Hf O O O O O Hf O O Mg O Tm O Tm O Mg O O", "tags": "000101101000011110101101111000110100010111000001100111101000011001010111222211211122221111112221221122221111221112222112212122111112211121222211111111111", "positions_angstrom": [[9.705, 2.914, 5.504], [5.353, 4.503, 6.914], [2.316, 9.972, 6.028], [6.367, 3.403, 10.53], [0.91, 6.389, 7.844], [8.677, 4.966, 13.133], [7.646, 1.888, 15.544], [0.956, 6.766, 6.245], [1.988, 7.587, 11.693], [6.154, 0.969, 8.11], [7.594, 1.298, 5.942], [10.492, 2.656, 8.654], [0.578, 3.699, 7.558], [9.264, 7.677, 10.443], [4.937, 3.538, 9.826], [1.747, 7.464, 10.115], [2.223, 10.094, 10.292], [9.18, 1.547, 6.28], [6.964, 8.831, 10.069], [6.654, 5.392, 6.535], [1.941, 3.435, 11.931], [3.391, 10.159, 11.379], [1.204, 1.643, 9.032], [5.546, 9.623, 13.201], [9.578, 6.202, 12.58], [4.847, 10.325, 10.572], [9.644, 6.661, 15.111], [7.882, 5.614, 7.54], [3.874, 9.891, 6.565], [2.011, 6.292, 9.03], [7.335, 5.622, 13.889], [7.082, 6.195, 10.555], [5.508, 2.968, 6.397], [2.388, 6.073, 12.13], [10.183, 0.298, 5.931], [0.75, 9.684, 6.494], [4.953, 0.424, 5.862], [7.759, 7.496, 9.782], [9.308, 1.839, 7.879], [2.6, 4.709, 11.27], [10.137, 0.144, 10.357], [3.089, 1.003, 12.246], [0.666, 5.363, 5.422], [6.073, 1.426, 6.544], [3.725, 6.947, 6.727], [9.153, 5.271, 6.696], [5.13, 4.514, 8.535], [1.939, 4.884, 9.782], [1.856, 2.02, 12.681], [10.303, 4.247, 6.237], [4.221, 5.457, 6.27], [9.852, 2.824, 10.156], [0.963, 0.098, 9.432], [2.66, 9.022, 18.519], [7.447, 4.601, 10.405], [3.804, 10.355, 8.129], [0.307, 1.58, 12.412], [2.442, 7.147, 5.791], [4.506, 8.368, 6.49], [0.769, 9.697, 8.127], [0.193, 8.203, 6.028], [9.617, 7.692, 12.019], [8.498, 8.564, 12.876], [7.91, 7.113, 8.191], [4.909, 0.551, 9.079], [4.144, 6.466, 14.216], [7.689, 4.542, 8.762], [4.348, 2.066, 9.497], [3.37, 6.848, 8.324], [6.388, 1.979, 14.567], [8.324, 4.236, 11.723], [9.674, 1.504, 11.18], [0.864, 6.446, 21.776], [0.855, 2.444, 20.208], [0.864, 4.97, 20.392], [4.362, 1.192, 21.788], [9.567, 3.775, 18.527], [0.659, 2.511, 18.053], [2.613, 5.296, 22.208], [9.626, 5.159, 16.336], [4.175, 3.953, 15.632], [4.668, 5.955, 17.055], [6.111, 3.856, 20.682], [6.114, 0.044, 22.215], [0.86, 1.189, 21.788], [7.86, 10.223, 20.394], [9.522, 1.246, 18.251], [2.591, 3.533, 18.366], [7.539, 6.212, 16.581], [3.204, 8.668, 12.137], [5.561, 5.633, 15.246], [2.784, 4.97, 16.91], [7.862, 6.445, 21.779], [4.358, 7.693, 20.201], [0.862, 10.224, 20.387], [8.031, 7.608, 14.722], [2.61, 2.486, 22.162], [7.857, 2.446, 20.202], [8.234, 1.218, 11.751], [9.746, 10.302, 16.871], [6.114, 7.735, 22.156], [7.861, 1.194, 21.786], [4.363, 10.22, 20.399], [2.612, 3.854, 20.686], [8.099, 3.38, 16.233], [3.857, 8.471, 16.346], [0.816, 8.964, 16.551], [2.03, 2.246, 14.246], [6.111, 9.107, 20.684], [9.611, 9.11, 20.672], [2.638, 10.118, 16.63], [4.398, 8.504, 14.316], [9.113, 1.151, 15.23], [4.362, 6.44, 21.783], [2.605, 7.738, 22.153], [9.604, 2.49, 22.164], [7.857, 7.695, 20.194], [0.906, 7.487, 17.978], [9.588, 8.975, 18.528], [9.613, 5.301, 22.206], [4.361, 4.969, 20.393], [1.052, 0.956, 16.824], [9.612, 7.741, 22.143], [4.289, 7.639, 18.097], [4.358, 2.442, 20.203], [2.61, 9.106, 20.678], [2.634, 6.396, 18.416], [3.278, 10.256, 14.743], [9.659, 6.448, 18.017], [6.133, 8.447, 18.483], [7.972, 7.677, 17.954], [9.613, 0.046, 22.204], [6.112, 5.294, 22.207], [8.336, 8.877, 16.284], [6.07, 7.692, 15.135], [7.85, 2.6, 18.15], [2.607, 0.044, 22.207], [6.103, 3.466, 18.573], [7.861, 4.973, 20.391], [0.864, 7.695, 20.19], [6.109, 2.487, 22.157], [9.61, 3.858, 20.687], [7.197, 1.136, 16.95], [1.158, 6.034, 16.495], [0.08, 2.518, 14.749], [0.596, 3.597, 16.383], [7.043, 9.987, 11.821], [3.874, 1.203, 16.931], [4.223, 1.828, 14.915], [9.536, 4.09, 14.168], [4.421, 2.515, 18.234], [0.637, 8.208, 12.32], [4.132, 4.367, 10.966]]}, "notes_on_the_results": {"known_limit": "Where our DFT code holds a lanthanide's 4f shell in the core, it uses pslibrary's PAW files with an added f projector. That projector was set by agreement with VASP, so a repeat in VASP isn't wholly independent. "}, "run_times": ["melt and quench of 2 cells with the learned potential PET-MAD, 64 runs (153 atoms): 1,889 to 3,567 s each on 4 vCPUs (AMD EPYC, Intel Xeon).", "r²SCAN relaxation in our DFT code, 128 runs (153 atoms): 100 to 646 s each on 16 vCPUs (AMD EPYC, Intel Xeon).", "HSE06 single point in our DFT code, 4 runs (153 atoms): 414 to 759 s each on 16 vCPUs (AMD EPYC)."]}